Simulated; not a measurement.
{"formula": "KAgTiTe3", "space_group": "P2_1/m", "property": "effective masses", "method": {"name": "r²SCAN+rVV10 without spin–orbit coupling or phonons, as the bare bands' conductivity masses, averaged over each edge's carriers at 300 K", "program": "The DFT code and BoltzTraP2 26.3.1", "known_error": "Our tests don't cover masses that fail their checks, or that are from a gap under 0.1 eV."}, "notes": ["The remaining notes are on the crystal's structure and ground state.", "r²SCAN+rVV10 puts Cu's and Ag's filled d levels too high, so such a compound's gap is typically 0.6 to 1.1 eV too narrow, and can close."], "caution": "Some of these results are doubtful; see the notes after them.", "values": {"electron_mass_mₑ": null, "hole_mass_mₑ": null}, "structure": {"cell": {"a": 8.59, "b": 4.081, "c": 10.514, "beta": 110.42}, "sites": [["K", "2e", 0.2547, 0.25, 0.2872], ["Ag", "2e", 0.0685, 0.25, 0.6021], ["Ti", "2e", 0.6981, 0.25, 0.1669], ["Te", "2e", 0.0957, 0.25, 0.8695], ["Te", "2e", 0.5464, 0.25, 0.8778], ["Te", "2e", 0.7209, 0.25, 0.4314]], "relaxed_in": "r²SCAN+rVV10", "starting_structure": "a calculated one, made by putting other elements into a structure from the Materials Project or the Crystallography Open Database and relaxing it with the learned potential PET-OMat"}, "ground_state": {"method": "r²SCAN+rVV10", "program": "dft", "energy_above_hull_meV_per_atom": 7, "magnetic_order": "none"}, "notes_on_the_results": {"notes": ["Carrier masses, by BoltzTraP2 on the DFT code's bands in r²SCAN+rVV10 without spin–orbit coupling, whose gap is 0.08 eV. They are averaged over the carriers in all of a band edge's valleys at 300 K, with one relaxation time. Below, k is in the reciprocal axes of the conventional cell. The figures in these notes are only a guide, and aren't given as values.", "Electrons, whose edge lies at the zone-boundary point k = (0, 0, 0.5): 0.46 mₑ along b, 1.54 at 2° from a and 6.36 at 2° from the normal to the ab plane, with a harmonic mean of 1.00. Their density-of-states mass, with all bands and valleys, is 1.41 mₑ. At the edge's own wavevector, the next band lies 0.21 eV higher. Among the states within 0.1 eV of the edge, that vertical distance falls to about 0.03 eV.", "Holes, whose edge lies at Γ: 0.17 mₑ along b, 1.59 at 4° from [101] and 6.68 at 8° from [10−1], with a harmonic mean of 0.46. Their density-of-states mass, with all bands and valleys, is 1.03 mₑ. At the edge's own wavevector, the next band lies 0.34 eV lower. Among the states within 0.1 eV of the edge, that vertical distance falls to about 0.24 eV.", "With a gap under 0.1 eV the masses are unsure, since a slight error in the levels could close it, or change a light mass greatly.", "The remaining notes are on the crystal's structure and ground state.", "Spin–orbit coupling takes the ground state's density of states at the Fermi level from 0.00 to 0.05 per eV per atom."]}, "run_times": {"this_property": ["r²SCAN+rVV10 single point with band energies, 6 runs (12 atoms, 140 k-points): from 13 s (bands at 126 k-points) to 40 s (bands at 320 k-points) on 16 vCPUs, summing to 2.3 min.", "BoltzTraP2, band interpolation and Boltzmann transport (12 atoms, 5 bands, 659 irreducible k-points): 28 s on 4 vCPUs (AMD EPYC).", "Together these used 39 vCPU-minutes."]}}